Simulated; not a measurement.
{"formula": "Rb2EuCl4", "space_group": "I4/mmm", "property": "band gap", "method": {"name": "HSE06, without phonons or spin–orbit coupling", "program": "our DFT code", "known_error": "In our tests on three rock-salt chalcogenides of divalent europium, HSE06's gap was 1 to 1.5 eV narrower than the measured one, and we have no test on its other compounds."}, "notes": ["With divalent europium this gap depends on the code: VASP's is usually about 0.3 eV narrower than our DFT code's.", "HSE06 with spin–orbit coupling isn't set up here for magnets.", "The remaining notes are on the crystal's structure and ground state.", "r²SCAN can make the volume of a compound of divalent Eu 5% too small.", "r²SCAN puts europium's filled 4f states too high, so the real gap may be much wider than r²SCAN's.", "r²SCAN+rVV10 can choose the wrong magnetic order, or give one to a crystal that really has none."], "caution": "The crystal's structure or ground state is in some doubt; see the notes after the results.", "values": {"band_gap_eV": 2.69, "gap_type": "direct", "valence_top_at": "Γ", "conduction_bottom_at": "Γ", "least_direct_gap_eV": 2.69, "band_gap_with_spin_orbit_eV": null}, "structure": {"cell": {"a": 5.51, "c": 16.507}, "sites": [["Rb", "4e", 0, 0, 0.3609], ["Eu", "2a", 0, 0, 0], ["Cl", "4c", 0, 0.5, 0], ["Cl", "4e", 0, 0, 0.17]], "relaxed_in": "r²SCAN+rVV10", "starting_structure": "a calculated one from the Open Quantum Materials Database"}, "ground_state": {"method": "r²SCAN+rVV10", "program": "our DFT code", "energy_above_hull_meV_per_atom": 81, "band_gap_eV": 0.77, "magnetic_order": "ferromagnetic", "kind_of_order_is_decided_in_this_method": false}, "notes_on_the_results": {"notes": ["Both edges belong to the majority spin.", "The remaining notes are on the crystal's structure and ground state.", "The magnetic order is undecided, since the lowest states are too close to rank with confidence."]}, "run_times": {"this_property": ["Our DFT code, HSE06 single point with band energies (7 atoms, 32 k-points, bands at 2 k-points, spin-polarised): 22 s on 16 vCPUs (AMD EPYC)."]}}